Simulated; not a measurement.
{"formula": "GdCu4Au", "space_group": "F-43m", "property": "Mössbauer parameters", "of": {"nucleus": "155Gd"}, "method": {"name": "r²SCAN", "program": "dft", "known_error": "In our tests its isomer shifts missed 17 measured ones by 0.02 mm/s on average, of a range of 0.7."}, "notes": ["The parameters are for atoms at rest. Velocities are for the γ ray of 86.5 keV.", "The isomer shift is against a source in SmPd₃, from the density at the nucleus by a straight line that is fitted to the measured shifts of 17 sites. Thirteen of those sites are in closely related silicides, and none is in an oxide.", "The values leave out spin–orbit coupling.", "The remaining notes are on the crystal's structure and ground state.", "r²SCAN can choose the wrong magnetic order in a metal."], "caution": "The crystal's structure or ground state is in some doubt; see the notes after the results.", "values": {"sites": {"Gd": {"isomer_shift_mm_per_s": 0.28, "quadrupole_coupling_mm_per_s": 0}}}, "structure": {"cell": {"a": 7.096}, "sites": [["Gd", "4a", 0, 0, 0], ["Cu", "16e", 0.6239, 0.6239, 0.6239], ["Au", "4c", 0.25, 0.25, 0.25]], "relaxed_in": "r²SCAN", "starting_structure": "a calculated one from the Materials Project"}, "ground_state": {"method": "r²SCAN", "program": "dft", "energy_above_hull_meV_per_atom": 0, "magnetic_order": "ferromagnetic", "kind_of_order_is_decided_in_this_method": false}, "notes_on_the_results": {"notes": ["No hyperfine field is given, since in our tests at Eu and Gd its contact part was 3 to 8 times the whole measured field.", "The remaining notes are on the crystal's structure and ground state.", "The magnetic order is undecided, since the lowest states are too close to rank with confidence.", "A further run with spin–orbit coupling ended with markedly other moments than the ground state's, which may or may not be the coupling's doing."]}, "run_times": {"this_property": ["r²SCAN single point with electric field gradients, 2 runs (6 atoms, spin-polarised): 2.4 min (13×13×13 k-mesh) and 3.6 min (16×16×16 k-mesh) on 4 vCPUs (AMD EPYC).", "r²SCAN single point with electric field gradients (6 atoms, 13×13×13 k-mesh, spin-polarised): 97 s on 16 vCPUs (AMD EPYC).", "Together these used 50 vCPU-minutes."]}}